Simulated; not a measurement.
{"formula": "RaThP2", "space_group": "R-3m", "property": "relaxed structure and formation energy", "method": {"name": "r²SCAN+rVV10", "program": "our DFT code", "known_error": "On compounds with a large volume per atom in our tests, it missed measured formation enthalpies by 0.06 eV per atom and volumes by 1.7% on average."}, "notes": ["A learned potential took the relaxation's first steps, and DFT finished it. No distortion of lower symmetry was looked for, except any that an order of spins or orbitals brings, so the crystal may be unstable against one.", "The values with spin–orbit coupling rest on a further run, with no atom moved. All the others leave it out. In our tests on ThN and ThTe, the coupling raised the formation energy by 0.01 eV per atom in our DFT code, but by 0.06 and 0.03 in VASP.", "The hull is built from a list of measured and predicted phases of these elements, in the same method. Most of those were relaxed by a learned potential and then loosely by DFT, which in a few left the potential's cell as it was.", "In our tests the cohesive energies of Th to Cm missed by up to 1 eV per atom.", "The formation energy is relative to bcc Ra, fcc Th and black P (measured enthalpies usually start from red P or else from white P, which lies higher).", "Our list of phases has no other structure of this formula, so none was compared.", "Nearly all the compounds of Ra from which the hull is built are copies of like elements' compounds, so a missing competing phase is likelier than usual."], "caution": "Some of these results are doubtful; see the notes after them.", "values": {"formation_energy_eV_per_atom": -1.478, "energy_above_hull_meV_per_atom": 0, "cohesive_energy_eV_per_atom": 5.26, "band_gap_eV": 0.63, "gap_is_direct": false, "least_direct_gap_eV": 0.72, "density_g_per_cm3": 6.98, "volume_Å3_per_atom": 30.93, "magnetic_order": "none", "formation_energy_with_spin_orbit_eV_per_atom": -1.48, "band_gap_with_spin_orbit_eV": 0.54, "least_direct_gap_with_spin_orbit_eV": 0.54, "dimensions_of_bonding": 3, "is_polar": false, "nearest_neighbours_Å": {"Th–P": 2.94, "Ra–P": 3.36}, "neighbours": {"Ra": "6 P at 3.36 Å [RaP₆ octahedron, angles 81 to 99°]", "Th": "6 P at 2.94 Å [ThP₆ octahedron, angles 85 to 95°]", "P": "3 Th at 2.94 Å and 3 Ra at 3.36 Å"}, "lowest_mixture_of_other_formulas": [{"formula": "RaTh2P3", "space_group": "P6_3/mmc", "share_of_atoms": 0.75, "formation_energy_eV_per_atom": -1.562, "structure_is_by_analogy": true}, {"formula": "Ra5P4", "space_group": "Pnma", "share_of_atoms": 0.141, "formation_energy_eV_per_atom": -1.11, "structure_is_by_analogy": true}, {"formula": "Ra3P4", "space_group": "Fdd2", "share_of_atoms": 0.109, "formation_energy_eV_per_atom": -1.04, "structure_is_by_analogy": true}], "energy_above_that_mixture_meV_per_atom": -36}, "structure": {"cell": {"a": 4.353, "c": 22.623}, "sites": [["Ra", "3a", 0, 0, 0], ["Th", "3b", 0, 0, 0.5], ["P", "6c", 0, 0, 0.2345]], "relaxed_in": "r²SCAN+rVV10", "before_relaxation": {"source": "a guess, made by putting other elements into another crystal's structure, with its cell estimated from like compounds, by learned potentials and a fit to DFT's volumes", "space_group": "R-3m", "cell": {"a": 4.319, "c": 22.882}, "sites": [["Ra", "3a", 0, 0, 0], ["Th", "3b", 0, 0, 0.5], ["P", "6c", 0, 0, 0.2324]]}}, "notes_on_the_results": {"notes": ["With a gap as narrow as this crystal's, r²SCAN+rVV10 can put the wrong valley lowest, as it does in Ge.", "Through its 6 P, Ra shares edges with 6 Ra and 6 Th, and corners with 6 Th. Through its 6 P, Th shares edges with 6 Ra and 6 Th, and corners with 6 Ra.", "The relaxed crystal is itself among the listed phases, one built by analogy with a form of BaThP₂.", "Radium and thorium have no stable isotopes, so this crystal is radioactive.", "No moments survive from a start with parallel spins.", "The band gap is indirect, from Γ to the zone-boundary point k = (0, 0.5, 1). The least direct gap lies at the zone-boundary point k = (0, 0.5, 1). Here k is in the reciprocal axes of the conventional cell.", "At its size, the gap in r²SCAN+rVV10 is typically 20 to 40% too narrow, by our tests, and can be under half the real one."]}, "run_times": {"relaxation_and_ground_state": ["The learned potential PET-MAD, first guess at the structure, which DFT may not use (4 atoms): 21 s on 4 vCPUs (Intel Xeon).", "Our DFT code, r²SCAN+rVV10 single point, 3 runs (4 atoms): from 11 s (108 k-points) to 25 s (81 k-points, spin-polarised) on 4 vCPUs (Intel Xeon), summing to 53 s.", "Our DFT code, r²SCAN+rVV10 relaxation (4 atoms, 196 k-points, 6 steps): 57 s on 4 vCPUs (Intel Xeon).", "Our DFT code, r²SCAN+rVV10 single point with band energies, 3 runs (4 atoms, 196 k-points): from 11 s (bands at 11 k-points) to 17 s (bands at 98 k-points) on 4 vCPUs (Intel Xeon), summing to 40 s.", "Our DFT code, r²SCAN+rVV10+SOC single point with band energies (4 atoms, 108 k-points, bands at 9 k-points): 36 s on 4 vCPUs (Intel Xeon).", "Together these used 14 vCPU-minutes."]}}